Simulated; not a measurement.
{"formula": "Fe3Pt4Zn", "space_group": "Pmmm", "property": "relaxed structure and formation energy", "method": {"name": "r²SCAN", "program": "our DFT code", "known_error": "On magnetic metals in our tests, it missed measured formation enthalpies by 0.08 eV per atom and volumes by 2% on average. Its competing phases and elements may have used any of our builds. Put on one zero, their energies agreed within 0.13 meV per atom in nine of ten, but about one magnetic run in fifty ended in another state."}, "notes": ["A learned potential took the relaxation's first steps, and DFT finished it. No distortion of lower symmetry was looked for, except any that an order of spins or orbitals brings, so the crystal may be unstable against one.", "The values with spin–orbit coupling rest on a further run, with no atom moved and the spins started along c. All the others leave it out. In our tests on six compounds, our DFT code and VASP differed by 0.01 eV per atom on average in the coupling's effect on the formation energy.", "The hull is built from a list of measured and predicted phases of these elements, in the same method. Most of those were relaxed by a learned potential and then loosely by DFT, which in a few left the potential's cell as it was.", "In our tests the cohesive energies of 22 transition metals missed by 0.4 eV per atom on average, and a compound carries its elements' errors in proportion.", "The states at the Fermi level are averaged over about 0.1 eV.", "A label such as Fe1 counts that element's sites, in the structure's order.", "The formation energy is relative to ferromagnetic bcc Fe, fcc Pt and hcp Zn.", "Our list of phases has no other structure of this formula, so none was compared.", "r²SCAN puts the magnetic metals Cr, Fe and Co too low in energy beside many of their compounds, so one that has been made can seem unstable, most of all where that element is among its competing phases. In our tests, the formation energies of CoSb, Co₂P, Zr₂Co, HfCo₂, FeGe, FeSi and Cr₃Si lay about 0.1 to 0.2 eV per atom above measured ones, but those of Pt's alloys with Cr or Fe (CrPt₃, FePt, FePt₃ and Fe₃Pt) lay about as far below.", "r²SCAN can give a metal moments that are too large, or that the real one lacks, and can choose the wrong order."], "caution": "Some of these results are doubtful; see the notes after them.", "values": {"formation_energy_eV_per_atom": -0.379, "energy_above_hull_meV_per_atom": 35, "cohesive_energy_eV_per_atom": 5.15, "band_gap_eV": 0.0, "states_at_fermi_level_per_eV_per_atom": 0.46, "unenhanced_sommerfeld_coefficient_mJ_per_K2_per_mol_of_atoms": 1.09, "density_g_per_cm3": 14.99, "volume_Å3_per_atom": 14.03, "magnetic_order": "antiferromagnetic", "kind_of_order_is_decided_in_this_method": true, "net_moment_μB_per_formula_unit": 0.0, "formation_energy_with_spin_orbit_eV_per_atom": -0.362, "band_gap_with_spin_orbit_eV": 0.0, "states_at_fermi_level_with_spin_orbit_per_eV_per_atom": 0.48, "dimensions_of_bonding": 3, "is_polar": false, "nearest_neighbours_Å": {"Fe–Pt": 2.65, "Pt–Zn": 2.67}, "neighbours": {"Fe1": "8 Pt (4 at 2.65 and 4 at 2.67 Å) and 4 Fe at 2.80 Å [cuboctahedron]", "Fe2": "8 Pt at 2.67 Å, 2 Zn at 2.80 Å and 2 Fe at 2.80 Å [cuboctahedron]", "Pt1": "8 Fe at 2.67 Å and 4 Pt at 2.78 Å [cuboctahedron]", "Pt2": "4 Fe at 2.67 Å, 4 Zn at 2.67 Å and 4 Pt at 2.82 Å [cuboctahedron]", "Pt3": "6 Fe (2 at 2.65 and 4 at 2.67 Å), 2 Zn at 2.69 Å and 4 Pt (2 at 2.78 and 2 at 2.82 Å) [cuboctahedron]", "Zn": "8 Pt (4 at 2.67 and 4 at 2.69 Å) and 4 Fe at 2.80 Å [cuboctahedron]"}, "shortest_distances_of_other_pairs_Å": {"Zn–Zn": 3.58}, "lowest_mixture_of_other_formulas": [{"formula": "FePt", "space_group": "P4/mmm", "share_of_atoms": 0.75, "formation_energy_eV_per_atom": -0.341, "structure_is_from": "the Materials Project"}, {"formula": "PtZn", "space_group": "P4/mmm", "share_of_atoms": 0.25, "formation_energy_eV_per_atom": -0.632, "structure_is_from": "the Materials Project"}], "energy_above_that_mixture_meV_per_atom": 35}, "structure": {"cell": {"a": 3.581, "b": 3.959, "c": 7.917}, "sites": [["Fe", "1a", 0, 0, 0], ["Fe", "2r", 0, 0.5, 0.25], ["Pt", "1f", 0.5, 0.5, 0], ["Pt", "1h", 0.5, 0.5, 0.5], ["Pt", "2s", 0.5, 0, 0.247], ["Zn", "1c", 0, 0, 0.5]], "relaxed_in": "r²SCAN", "before_relaxation": {"source": "a calculated one from the Alexandria database", "space_group": "Pmmm", "cell": {"a": 3.694, "b": 3.934, "c": 7.849}, "sites": [["Fe", "1a", 0, 0, 0], ["Fe", "2r", 0, 0.5, 0.2409], ["Pt", "1f", 0.5, 0.5, 0], ["Pt", "1h", 0.5, 0.5, 0.5], ["Pt", "2s", 0.5, 0, 0.2465], ["Zn", "1c", 0, 0, 0.5]]}}, "notes_on_the_results": {"notes": ["Against the structure on which the magnetic orders were first compared, the lowest one's relaxation strains the crystal by up to 1.8% and shifts atoms by up to 0.05 Å."]}, "run_times": {"relaxation_and_ground_state": ["The learned potential PET-OMat, first guess at the structure, which DFT may not use (8 atoms): 7 s on 4 vCPUs (Intel Xeon).", "Our DFT code, r²SCAN single point, 6 runs (8 atoms): from 12 s (72 k-points, spin-polarised) to 33 s (384 k-points, spin-polarised, light settings) on 4 vCPUs (AMD EPYC), summing to 2.1 min.", "Our DFT code, r²SCAN single point, 16 runs (spin-polarised): from 11 s to 33 s (both of those: 16 atoms, 192 k-points, light settings) on 16 vCPUs (AMD EPYC), summing to 5.0 min.", "Our DFT code, r²SCAN relaxation, 5 runs (spin-polarised): from 11 s (8 atoms, 320 k-points, 6 steps) to 48 s (16 atoms, 160 k-points, 6 steps) on 16 vCPUs (AMD EPYC), summing to 2.3 min.", "Our DFT code, r²SCAN single point (16 atoms, 192 k-points, spin-polarised, light settings): 20 s on 16 vCPUs (AMD EPYC).", "Our DFT code, r²SCAN single point with band energies (16 atoms, 400 k-points, bands at 166 k-points, spin-polarised): 51 s on 16 vCPUs (AMD EPYC).", "Our DFT code, r²SCAN single point with density of states (16 atoms, 108 k-points, 864-point k-mesh for the density of states, spin-polarised): 30 s on 16 vCPUs (AMD EPYC).", "Our DFT code, r²SCAN+SOC single point with density of states (16 atoms, 108 k-points, 864-point k-mesh for the density of states): 95 s on 16 vCPUs (AMD EPYC).", "Together these used 3.0 vCPU-hours."]}}